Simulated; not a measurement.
{"formula": "Cs2Ac2NpS6", "space_group": "C2/m", "property": "refractive index and optical absorption", "method": {"name": "r²SCAN+rVV10 by independent particles, moved to HSE06's gap, without excitons, local fields, phonons or spin–orbit coupling", "program": "dft", "known_error": "We have no test on magnets, and in our tests on 54 other crystals with direct gaps over 1.2 eV, it missed the refractive index measured below the gap by 3% on average."}, "notes": ["In a magnet one shift for all transitions is crude, and those within an ion's own shell, which colour many such crystals, are missing. With Np, spin–orbit coupling could lower the edge by anything from almost nothing to about 1.2 eV, and no value from this spectrum is corrected for that. If p, d or f levels of Np form a band edge, spin–orbit coupling mixes them, which can brighten a weak or forbidden transition, though not one that parity forbids, and can shrink the spread between polarisations. r²SCAN+rVV10 misplaces the f levels of Np, so the transitions from or to them are unreliable.", "Spin–orbit coupling, which is left out, splits a partly filled f shell, and may change the gap and this spectrum markedly.", "The onsets share the error of HSE06's gap. We have no test on such magnets, and in our tests on four magnetic dioxides of actinides HSE06 missed the measured gap by 0.3 eV on average.", "Coordinates of k are in the reciprocal axes of the conventional cell.", "The remaining notes are on the crystal's structure and ground state.", "A partly filled 5f shell has several states in r²SCAN, and a calculation can end in one that is up to 0.1 eV per atom above the lowest, with another gap and another ranking of the magnetic orders.", "The ground state's moments on neptunium are the spins alone, without the orbital moments that spin–orbit coupling brings. The real moments on neptunium, and their order, may be quite different, or they may vanish.", "r²SCAN puts the filled 5f levels of neptunium too high and the empty ones too low, so the real gap may be much wider than r²SCAN's.", "With spin–orbit coupling a gap in r²SCAN+rVV10 is usually too narrow, so it needn't be nearer the real one than the gap without.", "r²SCAN+rVV10 can choose the wrong magnetic order, or give one to a crystal that really has none."], "caution": "Some of these results are doubtful; see the notes after them.", "structure": {"cell": {"a": 7.505, "b": 12.835, "c": 8.5, "beta": 107.27}, "sites": [["Cs", "4g", 0, 0.1712, 0], ["Ac", "4h", 0, 0.3346, 0.5], ["Np", "2c", 0, 0, 0.5], ["S", "4i", 0.2402, 0, 0.3159], ["S", "8j", 0.2151, 0.1551, 0.6832]], "relaxed_in": "r²SCAN+rVV10", "starting_structure": "a calculated one from the Alexandria database"}, "values": {"refractive_index_at_long_wavelengths": 2.02, "electronic_permittivity": 4.1, "refractive_index_at_589_nm": 2.1, "refractive_index_at_589_nm_by_polarisation": {"perpendicular to the ab plane": 2.01, "along a": 2.14, "along b": 2.15}, "birefringence_at_long_wavelengths": 0.116, "birefringence_at_589_nm": 0.141, "abbe_number": 17, "onset_of_direct_absorption_at_1_per_μm_eV": 2.89, "onset_above_band_gap_eV": 0.07, "onset_of_direct_absorption_at_10_per_μm_eV": 3.99, "direct_absorption_at_589_nm_per_μm": 0, "efficiency_of_an_ideal_solar_cell_0.5_μm_thick_by_direct_absorption_percent": 3.8}, "ground_state": {"method": "r²SCAN+rVV10", "program": "dft", "energy_above_hull_meV_per_atom": 51, "magnetic_order": "ferromagnetic", "kind_of_order_is_decided_in_this_method": false}, "notes_on_the_results": {"notes": ["Every transition is moved up by 1.34 eV, which makes the least direct gap 2.82 eV, as in HSE06. That is also its band gap.", "The transition across r²SCAN+rVV10's least direct gap, at the zone-boundary point k = (0, 1, 0.5), is forbidden or nearly so: its Kane energy 2|p|²/m is under 0.01 eV. The first transition at that point whose mean Kane energy is 1 eV or more lies 2.22 eV higher.", "Some polarisation reaches 1 per μm at 2.87 eV, but from 3.24 to 3.48 eV none does, and only at 3.57 eV do they all. The first polarisation lies along b and the last at 7° from a, 90° apart. In between, the strongest absorption falls back to 0.09 per μm, at 3.42 eV.", "Up to 10 eV, the mean ε₂, smoothed by 0.1 eV, has peaks of 4.2 at 5.8 eV, 3.9 at 6.6 eV and 5.9 at 8.6 eV.", "Sunlight (AM1.5G) offers 3.0 mA/cm² above the band gap of 2.82 eV, of which a film 500 nm thick on a mirror, with no reflection at its front, absorbs 1.7. With only the radiative loss of a perfect absorber with that gap, a film's efficiency would be 3.8%.", "A weaker band lies below the main absorption, and the onset at 1 per μm may be either's.", "The remaining notes are on the crystal's structure and ground state.", "The magnetic order is undecided, since the lowest states are too close to rank with confidence. The spins lie 7.4 Å or more apart and hardly couple, so they would be paramagnetic at all but the lowest temperatures.", "The gap depends on the order: in r²SCAN+rVV10 and on the same k-points, another state, with opposed spins and no net moment, has a gap that is 0.09 eV wider."]}, "run_times": {"this_property": ["HSE06 single point with band energies, 2 runs (11 atoms, 3×3×3 k-mesh, bands at 7 k-points, spin-polarised): 6.9 to 8.6 min each on 32 vCPUs (Intel Xeon).", "PBEsol+U single point, 3 runs (11 atoms, 8 k-points, spin-polarised): 39 s to 1.9 min each on 4 vCPUs (Intel Xeon), summing to 3.9 min.", "PBEsol+U search for the lowest filling of the orbitals (11 atoms, 8 k-points, spin-polarised, light settings): 63 s on 4 vCPUs (Intel Xeon).", "r²SCAN+rVV10 single point with independent-particle optics, 2 runs (11 atoms, 120 k-points, spin-polarised): 10 min (1 k-point for the optics, 55 empty bands) and 20 min (103 empty bands, k·p interpolation between the k-points) on 16 vCPUs (Intel Xeon).", "Together these used 17 vCPU-hours."]}}